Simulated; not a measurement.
{"formula": "V4ZnGeN2", "space_group": "P-6m2", "property": "Bader charges", "method": {"name": "r²SCAN, with Bader's analysis of the density", "program": "our DFT code", "known_error": "In our tests on over 100 crystals, our DFT code's and VASP's mean charges of an element differed by 0.01 e in the median, and by about 0.3 e at most, in perchlorates, where our DFT code's match a calculation with all the electrons."}, "notes": ["Sites are numbered by element in the order of the structure's list, and are given only where an element's atoms differ by 0.05 e or more.", "A Bader charge is not an oxidation state: in a salt it's usually smaller, and in an alloy it also counts how the atoms share the space.", "Our own script averages the atoms' charges, and gives any maximum of the density on a bond between two like atoms of a non-metal or metalloid to those atoms.", "Electrons between the atoms, as in an electride, count as an atom's unless the density has a maximum there."], "caution": "The crystal's structure or ground state is in some doubt; see the notes after the results.", "structure": {"cell": {"a": 2.946, "c": 12.542}, "sites": [["V", "2g", 0, 0, 0.3389], ["V", "2h", "1/3", "2/3", 0.1707], ["Zn", "1a", 0, 0, 0], ["Ge", "1d", "1/3", "2/3", 0.5], ["N", "2i", "2/3", "1/3", 0.2535]], "relaxed_in": "r²SCAN", "starting_structure": "a calculated one from the Open Quantum Materials Database"}, "values": {"mean_charges_e": {"V": 1.23, "Zn": -0.59, "Ge": -0.81, "N": -1.76}, "charges_of_unlike_sites_e": {"V1": 1.27, "V2": 1.19}, "mean_basin_volumes_Å3": {"V": 9.6, "Zn": 17.7, "Ge": 18.4, "N": 9.8}}, "ground_state": {"method": "r²SCAN", "program": "our DFT code", "energy_above_hull_meV_per_atom": 83, "magnetic_order": "antiferromagnetic"}, "notes_on_the_results": {"notes": ["The remaining notes are on the crystal's structure and ground state.", "DFT often gives a metal weak moments that the real one lacks, so this one's may not be real."]}, "run_times": {"this_property": ["Our DFT code, r²SCAN single point with Bader charges (16 atoms, 600 k-points, spin-polarised): 81 s on 16 vCPUs (AMD EPYC)."]}}